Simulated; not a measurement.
{"series": "Binding of L, with a charge of −1, to give Sn(II) with 2 × L, at a net charge of 0", "what_changes": "the ligand L", "about": "These values are gathered from the members' own records, and the series may have further members that aren't given here. A pair of members is compared in the methods that have both. The methods disagree on it if two put it in opposite orders, each by more than any stated margin, and it's otherwise too close to tell if one is within that margin. Signs are counted likewise. A percentage is null where the mean size is within the margin. Agreement between methods doesn't show that they're right.", "quantities": [{"quantity": "log₁₀ K of binding, with 12 outer waters", "methods_and_checks": ["Single points in def2-TZVPD and SMD water, with any CCSD(T) in a local approximation (DLPNO) and near its basis limit, on B3LYP-D4's structures and vibrations of the lowest forms that a learned potential proposed, at 25 °C. Any CCSD(T) has ωB97M-V's outer waters. All methods share their arrangements, which scatter by about 6 kJ/mol a solute, so small differences between members may be chance. Against 553 binding constants that were measured, or follow from measured constants, ωB97M-V's values with 12 outer waters were 2.5 powers of ten off on average (50% of their mean size), with a mean error of +1.8. The other methods' average misses were: PBE0-D3(BJ) 3.3, r²SCAN-D4 2.9, CCSD(T) 2.5 (on 131). Between like-charged cases that differ only in the ion or the ligand, the 2741 changes were off by 67% of their measured mean size, and 92% of the 1754 of a power of ten or more had the right sign. Within one oxidation state, the 2708 changes were off by 67% of their measured mean size, and 92% of the 1736 of a power of ten or more had the right sign. The check of ωB97M-V, whose marks were 2 powers of ten, 50% and 85%, was missed."], "members": [{"member": "5-aminotetrazolate, as CH₂N₅⁻", "note": "[Sn(CH₃N₅)(OH)(H₂O)₂]⁺ + CH₂N₅⁻ ⇌ [Sn(CH₂N₅)(CH₃N₅)(OH)] + 2 H₂O.", "ωB97M-V": 5.4, "PBE0-D3(BJ)": 6.2, "r²SCAN-D4": 6.1, "CCSD(T)": 6.3}, {"member": "acetate, as C₂H₃O₂⁻", "note": "[Sn(C₂H₃O₂)(H₂O)₃]⁺ + C₂H₃O₂⁻ ⇌ [Sn(C₂H₃O₂)₂(H₂O)₂] + H₂O.", "ωB97M-V": 3.5, "PBE0-D3(BJ)": 2.5, "r²SCAN-D4": 1.9}, {"member": "chloride, as Cl⁻", "note": "[SnCl(H₂O)₃]⁺ + Cl⁻ ⇌ [SnCl₂(H₂O)] + 2 H₂O.", "ωB97M-V": 0.9, "PBE0-D3(BJ)": 2.8, "r²SCAN-D4": 0.9, "CCSD(T)": 3.2}, {"member": "fluoride, as F⁻", "note": "[SnF(H₂O)₃]⁺ + F⁻ ⇌ [SnF₂(H₂O)] + 2 H₂O.", "ωB97M-V": 2.8, "PBE0-D3(BJ)": 3.4, "r²SCAN-D4": 3.2, "CCSD(T)": 5.0}, {"member": "glycinate, as C₂H₄NO₂⁻", "note": "[Sn(C₂H₄NO₂)(H₂O)₂]⁺ + C₂H₄NO₂⁻ ⇌ [Sn(C₂H₄NO₂)₂] + 2 H₂O.", "ωB97M-V": 5.2, "PBE0-D3(BJ)": 5.1, "r²SCAN-D4": 3.8, "CCSD(T)": 6.2}, {"member": "nitrate, as NO₃⁻", "note": "[Sn(NO₃)(H₂O)₃]⁺ + NO₃⁻ ⇌ [Sn(NO₃)₂(H₂O)₂] + H₂O.", "ωB97M-V": -3.5, "PBE0-D3(BJ)": -4.1, "r²SCAN-D4": -4.2}, {"member": "phosphate, as H₂PO₄⁻", "note": "[Sn(H₂PO₄)(H₂O)₄]⁺ + H₂PO₄⁻ ⇌ [Sn(H₂PO₄)₂(H₂O)] + 3 H₂O.", "ωB97M-V": -0.1, "PBE0-D3(BJ)": 1.9, "r²SCAN-D4": 0.4, "CCSD(T)": 1.7}, {"member": "silicate, as H₃SiO₄⁻", "note": "[Sn(H₃SiO₄)(H₂O)₃]⁺ + H₃SiO₄⁻ ⇌ [Sn(H₃SiO₄)₂(H₂O)₂] + H₂O.", "ωB97M-V": 5.4, "PBE0-D3(BJ)": 4.3, "r²SCAN-D4": 4.0}], "agreement": {"margin": 0.5, "all methods": {"on_each_member's_sign": {"agree": 7, "disagree": 0, "too_close_to_tell": 1}, "on_each_pair's_order": {"agree": 22, "disagree": 1, "too_close_to_tell": 5}}, "PBE0-D3(BJ) against ωB97M-V": {"on_each_member's_sign": {"agree": 7, "disagree": 0, "too_close_to_tell": 1}, "on_each_pair's_order": {"agree": 23, "disagree": 1, "too_close_to_tell": 4}, "mean_difference": 0.312, "mean_absolute_difference_as_percent_of_the_mean_size": 30.2, "mean_absolute_difference_in_changes_between_members_as_percent_of_their_mean_size": 39.7}, "r²SCAN-D4 against ωB97M-V": {"on_each_member's_sign": {"agree": 7, "disagree": 0, "too_close_to_tell": 1}, "on_each_pair's_order": {"agree": 23, "disagree": 1, "too_close_to_tell": 4}, "mean_difference": -0.438, "mean_absolute_difference_as_percent_of_the_mean_size": 25.0, "mean_absolute_difference_in_changes_between_members_as_percent_of_their_mean_size": 30.7}, "CCSD(T) against ωB97M-V": {"on_each_member's_sign": {"agree": 4, "disagree": 0, "too_close_to_tell": 1}, "on_each_pair's_order": {"agree": 9, "disagree": 0, "too_close_to_tell": 1}, "mean_difference": 1.64, "mean_absolute_difference_as_percent_of_the_mean_size": 56.9, "mean_absolute_difference_in_changes_between_members_as_percent_of_their_mean_size": 26.1}}}, {"quantity": "log₁₀ K of binding, with no outer waters", "methods_and_checks": ["Single points in def2-TZVPD and SMD water, with any CCSD(T) in a local approximation (DLPNO) and near its basis limit, on B3LYP-D4's structures and vibrations of the lowest forms that a learned potential proposed, at 25 °C. Each species' form was chosen by ωB97M-V, allowing for outer waters, and so needn't be its lowest without them, or in another method. Against 553 binding constants that were measured, or follow from measured constants, ωB97M-V's values with no outer waters were 9.3 powers of ten off on average (185% of their mean size), with a mean error of +9.3. Between like-charged cases that differ only in the ion or the ligand, the 2741 changes were off by 121% of their measured mean size, and 93% of the 1754 of a power of ten or more had the right sign. Within one oxidation state, the 2708 changes were off by 120% of their measured mean size, and 93% of the 1736 of a power of ten or more had the right sign. The check of ωB97M-V, whose marks were 2 powers of ten, 50% and 85%, was missed."]}, {"quantity": "the product's shortest bond from the centre to that ligand, in Å", "methods_and_checks": ["B3LYP-D4 in C-PCM water, with no outer waters. Each species' form was chosen by ωB97M-V, allowing for outer waters, and so needn't be its lowest without them, or in another method."], "members": [{"member": "5-aminotetrazolate, as CH₂N₅⁻", "note": "In [Sn(CH₂N₅)(CH₃N₅)(OH)].", "B3LYP-D4": 2.252}, {"member": "acetate, as C₂H₃O₂⁻", "note": "In [Sn(C₂H₃O₂)₂(H₂O)₂].", "B3LYP-D4": 2.198}, {"member": "chloride, as Cl⁻", "note": "In [SnCl₂(H₂O)].", "B3LYP-D4": 2.513}, {"member": "fluoride, as F⁻", "note": "In [SnF₂(H₂O)].", "B3LYP-D4": 2.053}, {"member": "glycinate, as C₂H₄NO₂⁻", "note": "In [Sn(C₂H₄NO₂)₂].", "B3LYP-D4": 2.214}, {"member": "nitrate, as NO₃⁻", "note": "In [Sn(NO₃)₂(H₂O)₂].", "B3LYP-D4": 2.309}, {"member": "phosphate, as H₂PO₄⁻", "note": "In [Sn(H₂PO₄)₂(H₂O)].", "B3LYP-D4": 2.16}, {"member": "silicate, as H₃SiO₄⁻", "note": "In [Sn(H₃SiO₄)₂(H₂O)₂].", "B3LYP-D4": 2.101}]}]}